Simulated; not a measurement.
{"formula": "C17H21N", "space_group": "P-1", "property": "relaxed structure and formation energy", "method": {"name": "r²SCAN+rVV10", "program": "dft", "known_error": "On molecular and organic crystals with hydrogen in our tests, none with a Hubbard U, it put 14 formation energies 0.1 eV per atom below their measured enthalpies, and made volumes 5% too small, on average. Its competing phases and elements may have used any of our builds. Put on one zero, their energies agreed within 0.13 meV per atom in nine of ten, but about one magnetic run in fifty ended in another state."}, "notes": ["The hull is built from a list of measured and predicted phases of these elements, in the same method. Most of those were relaxed by a learned potential and then loosely by DFT, which in a few left the potential's cell as it was.", "The formation energy leaves out zero-point energy, which matters with so much hydrogen.", "The cohesive energy is relative to free atoms, and not to free molecules.", "An organic compound can lie far above the hull and still keep, since its bonds change only over high barriers.", "The groups are judged by their atoms' distances, and leave out bonds to metals.", "A label such as C1 counts that element's sites, in the structure's order.", "The formation energy is relative to graphite, H₂ molecules and N₂ molecules.", "Our list of phases has no other structure of this formula, so none was compared.", "In a crystal of molecules, the gap in r²SCAN+rVV10 was typically 35 to 45% narrower than by G₀W₀ in our tests."], "structure": {"cell": {"a": 5.964, "b": 8.592, "c": 13.878, "alpha": 74.02, "beta": 78.48, "gamma": 69.99}, "sites": [["C", "2i", 0.0059, 0.2601, 0.1549], ["C", "2i", 0.0299, 0.2011, 0.8653], ["C", "2i", 0.0281, 0.0875, 0.1776], ["C", "2i", 0.0769, 0.2101, 0.4372], ["C", "2i", 0.0861, 0.7483, 0.2989], ["C", "2i", 0.1307, 0.1528, 0.7622], ["C", "2i", 0.137, 0.2191, 0.5372], ["C", "2i", 0.1736, 0.9662, 0.7781], ["C", "2i", 0.2006, 0.7277, 0.5533], ["C", "2i", 0.2161, 0.6231, 0.8247], ["C", "2i", 0.2254, 0.8064, 0.1191], ["C", "2i", 0.2492, 0.9536, 0.1541], ["C", "2i", 0.2783, 0.6974, 0.4465], ["C", "2i", 0.2956, 0.7752, 0.2221], ["C", "2i", 0.3938, 0.8494, 0.757], ["C", "2i", 0.395, 0.7428, 0.0331], ["C", "2i", 0.4158, 0.6769, 0.781], ["H", "2i", 0.0234, 0.3317, 0.8611], ["H", "2i", 0.099, 0.6111, 0.3169], ["H", "2i", 0.1357, 0.1169, 0.9262], ["H", "2i", 0.1611, 0.3032, 0.1209], ["H", "2i", 0.1567, 0.2886, 0.3732], ["H", "2i", 0.1438, 0.08, 0.4265], ["H", "2i", 0.1609, 0.3441, 0.5309], ["H", "2i", 0.2341, 0.4888, 0.8439], ["H", "2i", 0.2686, 0.8235, 0.5646], ["H", "2i", 0.2694, 0.6118, 0.6096], ["H", "2i", 0.292, 0.1883, 0.7272], ["H", "2i", 0.3005, 0.1204, 0.5621], ["H", "2i", 0.3169, 0.5614, 0.4477], ["H", "2i", 0.3282, 0.8133, 0.9608], ["H", "2i", 0.4075, 0.9926, 0.1201], ["H", "2i", 0.4392, 0.7331, 0.4098], ["H", "2i", 0.4173, 0.6087, 0.0397], ["H", "2i", 0.4121, 0.4156, 0.2342], ["H", "2i", 0.4278, 0.2448, 0.9685], ["H", "2i", 0.4776, 0.7045, 0.2387], ["H", "2i", 0.4514, 0.1068, 0.2766], ["N", "2i", 0.0724, 0.8005, 0.391]], "relaxed_in": "r²SCAN+rVV10", "before_relaxation": {"source": "a measured one from the Crystallography Open Database", "space_group": "P-1", "cell": {"a": 6.072, "b": 8.671, "c": 14.006, "alpha": 75.45, "beta": 78.72, "gamma": 70.16}, "sites": [["C", "2i", 0.0067, 0.2554, 0.1595], ["C", "2i", 0.0264, 0.1993, 0.8683], ["C", "2i", 0.0273, 0.0857, 0.1789], ["C", "2i", 0.0803, 0.213, 0.4425], ["C", "2i", 0.0832, 0.7507, 0.2947], ["C", "2i", 0.1276, 0.1513, 0.7656], ["C", "2i", 0.1381, 0.2206, 0.5425], ["C", "2i", 0.1704, 0.9667, 0.7785], ["C", "2i", 0.1895, 0.7313, 0.5478], ["C", "2i", 0.2108, 0.6296, 0.8181], ["C", "2i", 0.2243, 0.8073, 0.1178], ["C", "2i", 0.2462, 0.9528, 0.1543], ["C", "2i", 0.2689, 0.7018, 0.4417], ["C", "2i", 0.2905, 0.7775, 0.2202], ["C", "2i", 0.3853, 0.8511, 0.7561], ["C", "2i", 0.3943, 0.7411, 0.0332], ["C", "2i", 0.4054, 0.6818, 0.7765], ["H", "2i", 0.029, 0.3129, 0.8681], ["H", "2i", 0.0965, 0.6291, 0.3097], ["H", "2i", 0.1164, 0.1183, 0.9214], ["H", "2i", 0.1401, 0.2924, 0.1311], ["H", "2i", 0.1441, 0.2891, 0.3876], ["H", "2i", 0.1472, 0.0977, 0.4298], ["H", "2i", 0.1583, 0.3301, 0.5402], ["H", "2i", 0.2253, 0.5138, 0.8316], ["H", "2i", 0.2463, 0.8194, 0.5584], ["H", "2i", 0.2498, 0.6272, 0.5966], ["H", "2i", 0.2723, 0.1849, 0.736], ["H", "2i", 0.2838, 0.1306, 0.5612], ["H", "2i", 0.3074, 0.5818, 0.4404], ["H", "2i", 0.3344, 0.8041, 0.9701], ["H", "2i", 0.3887, 0.9894, 0.125], ["H", "2i", 0.4094, 0.7386, 0.4125], ["H", "2i", 0.4111, 0.6225, 0.04], ["H", "2i", 0.4469, 0.3979, 0.2381], ["H", "2i", 0.4518, 0.2465, 0.9656], ["H", "2i", 0.4546, 0.7096, 0.2345], ["H", "2i", 0.4813, 0.1126, 0.2733], ["N", "2i", 0.0669, 0.8026, 0.3875]]}}, "values": {"formation_energy_eV_per_atom": -0.054, "energy_above_hull_meV_per_atom": 132, "cohesive_energy_eV_per_atom": 4.8, "band_gap_eV": 3.83, "gap_is_direct": false, "least_direct_gap_eV": 3.87, "density_g_per_cm3": 1.25, "volume_Å3_per_atom": 8.18, "magnetic_order": "none", "covalent_groups_of_non_metals_per_formula_unit": {"C17H21N": 1}, "dimensions_of_bonding": 0, "is_polar": false, "nearest_neighbours_Å": {"C–H": 1.08, "C–C": 1.39, "C–N": 1.45}, "neighbours": {"C1, C10, C15 and C17": "1 H at 1.08 to 1.09 Å and 2 C at 1.39 Å (C–C–C 120 to 121°)", "C2, C4 and C9": "2 H at 1.09 to 1.10 Å (107 to 108° apart) and 2 C at 1.52 to 1.55 Å (C–C–C 103 to 105°)", "C3 and C8": "3 C at 1.39 to 1.49 Å", "C5": "1 H at 1.11 Å, 1 N at 1.45 Å and 2 C at 1.51 and 1.55 Å", "C6, C12 and C14": "1 H at 1.08 to 1.09 Å and 3 C at 1.47 to 1.55 Å", "C7 and C13": "2 H at 1.09 to 1.11 Å (107 to 108° apart), 1 N at 1.46 Å and 1 C at 1.53 Å (N–C–C 104 to 105°)", "C11": "4 C (2 at 1.50, 1 at 1.52 and 1 at 1.53 Å)", "C16": "3 H at 1.09 Å and 1 C at 1.50 Å", "H1, H2, H3, H4, H5, H6, H7, H8, H9, H10, H11, H12, H13, H14, H15, H16, H17, H18, H19, H20 and H21": "1 C at 1.08 to 1.11 Å", "N": "3 C (1 at 1.45 and 2 at 1.46 Å)"}, "lowest_mixture_of_other_formulas": [{"formula": "CH4", "space_group": "I-43m", "share_of_atoms": 0.577, "formation_energy_eV_per_atom": -0.258, "structure_is_from": "the Materials Project"}, {"formula": "C", "share_of_atoms": 0.321}, {"formula": "NH3", "space_group": "P2_13", "share_of_atoms": 0.103, "formation_energy_eV_per_atom": -0.365, "structure_is_from": "the Materials Project"}], "energy_above_that_mixture_meV_per_atom": 132}, "measured": ["Measured at 100 K: a = 6.072 Å, b = 8.671 Å, c = 14.006 Å, α = 75.45°, β = 78.72° and γ = 70.16° (Schweighauser et al., Organic letters, 2016; COD 1555493). The relaxed volume is 4.3% smaller. In the measured cell, the relaxed fractional coordinates put every atom but H within 0.11 Å of its measured place, and every H within 0.24 Å. A measured place of H is often rough, above all where it was found with X-rays, which hardly see H and put it too near the atom that it is bonded to."], "notes_on_the_results": {"notes": ["DFT reaches this structure both by itself and after a learned potential has taken the relaxation's first steps. No distortion of lower symmetry was looked for, except any that an order of spins or orbitals brings, so the crystal may be unstable against one.", "The strongest bonds, judged by their lengths, form separate C₁₇H₂₁N groups, and the shortest contact between those is H–H at 2.08 Å. Between atoms other than H it is C–C at 3.51 Å.", "No moments survive from a start with parallel spins.", "The band gap is indirect, from the zone-boundary point k = (0, 0, 0.5) to the zone-boundary point k = (0.5, 0, 0). The least direct gap lies at a point near k = (0.07, −0.07, 0.27). Here k is in the reciprocal axes of the conventional cell."]}, "run_times": {"relaxation_and_ground_state": ["The learned potential PET-MAD, first guess at the structure, which DFT may not use (78 atoms): 46 s on 4 vCPUs (AMD EPYC).", "r²SCAN+rVV10 single point, 2 runs (78 atoms, 18 k-points, spin-polarised): 12 to 14 s each on 16 vCPUs (AMD EPYC).", "r²SCAN+rVV10 relaxation, 3 runs (78 atoms): from 26 s (72 k-points, 2 steps) to 45 s (18 k-points, 12 steps) on 16 vCPUs, summing to 1.7 min.", "r²SCAN+rVV10 single point with band energies, 2 runs (78 atoms, 18 k-points): 20 s (bands at 93 k-points) and 29 s (bands at 89 k-points) on 16 vCPUs (AMD EPYC).", "Together these used 50 vCPU-minutes."]}}